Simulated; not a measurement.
{"property": "binding of a point defect to a dislocation", "host": "GaAs", "host_structure": "zinc-blende", "dislocation": "Frank partial of vacancy type", "burgers_vector": "1/3⟨111⟩, 3.27 Å long", "line": "⟨110⟩", "fault_plane": "{111}", "core": "Ga core", "form": "a bonding that the learned potential proposed, split or spread over 8 Å", "defect": "Bi in place of As", "series": ["Substitutes for As, and its vacancy, at the Frank partial of vacancy type (Ga core) in GaAs, by defect", "Bi in place of As at the dislocations of GaAs, by dislocation"], "definition": "The defect's energy in the perfect crystal less that at its best place found at the core, each over the same cell without it, so that a positive value means attraction. The defect is defined by the atoms added and removed, and may take any shape. The main value has the Fermi level at the middle of each method's own gap, and on each side the charge that HSE06 makes stable there, among those found. The cores' own bands keep their filling.", "cell": "A periodic cell of 616 atoms, 16.0 Å long along the line, has two straight dislocations of opposite sign, joined by a ribbon of intrinsic stacking fault. Each lies 18 Å from the nearest other, and the cell was strained to cancel its mean stress, except along the line. The two cores are chemically unlike, and can carry opposite charges, which shifts each one's electrostatic potential. One dislocation takes the defect.", "method": "Plane-wave PAW DFT in our DFT code, at 0 K, with no vibrations or spin–orbit coupling. Every run has a cutoff of 330 eV (the middle of its fade, and below the program's default for many elements), with our DFT code's larger frozen core for As, and Gaussian smearing of 0.01 eV. r²SCAN relaxed the structures, at its own lattice. The values in HSE06 and a dielectric-dependent r²SCAN hybrid (8.6% exact exchange, which is 1/ε∞ in r²SCAN) are single points on those. Each supercell's energy follows our DFT code's search for lower electronic states, magnetic ones included. The reference is a perfect supercell of 576 atoms with the same length along the line. Forces are under 0.02 eV/Å, at the k-point (¼, ¼, ¼). Charged cells have Kumagai and Oba's correction, with r²SCAN's static permittivity (a mean of 13.7), and the two cells are aligned by the potential at the atoms farthest from the cores. A charge counts only where our own test finds its carriers bound to the defect, and not spread through the cell or along a core. A carrier that only a hybrid's own relaxation would trap is missed.", "search": "At the core the learned potential PET-MAD made 61 relaxations, from unlike sites and from random leaps. At each charge of the main search another learned potential relaxed 41 starts. DFT relaxed 13 structures: the lowest of those and some sites picked for their strain or bonding, and at other charges its own lowest and some with a bond opened. The perfect crystal was searched likewise, with 3 in DFT.", "known_errors": "This kind of calculation missed its small check against measurements. In Si, r²SCAN binds neutral O 44% and neutral B 90% more strongly than measured, and neutral Au 53% more weakly, though measurements average over sites. A weaker check of sites, mostly against images of nitride alloys, passed with 9 of 10: in eight cases in GaN, AlN and diamond (four from one experiment) r²SCAN puts the solute on the observed side of the core, as its size alone would, and in GaN it picks the dislocation that gathers more Al, but not the one that gathers more Mg. Binding energies in other hosts, and the charge levels, are unchecked. In 15 repeats, a cell with 1.8 times the atoms changed r²SCAN's binding by 0.025 eV (3%) on average, and by up to 0.08 eV (20%) for a charged dopant in GaAs. In 5, a longer line changed it by 0.016 eV (1%) on average. In 29 random cases, two searches from different seeds, one twice as wide and neither with exchanges of atoms, gave main values within 0.05 eV in 25. For a vacancy and an interstitial in SiC they differed by 0.6 and 0.7 eV (19 and 66%). In 6 cases the energy at some charge differed by over 0.1 eV, so the other charges and the levels are less sure. On 67 bindings in 14 semiconductors, r²SCAN in VASP differed by 0.024 eV (2%) on average, and at most by 0.18 eV (43%), for Cu in InP. That leaves out five in which VASP ended in another spin state, and those in which it gave no value. In 58 tests of r²SCAN, PBEsol and RPBE on small cells, these settings gave forces within 0.5% of those at 600 eV with the default cores.", "charge": {"at_the_core": 0, "in_the_perfect_crystal": 0}, "binding_energy_eV": {"r²SCAN": 0.74, "HSE06": 0.73, "dielectric-dependent r²SCAN hybrid": 0.76}, "agreement": "All find attraction. They span 0.03 eV, or 4% of their mean size.", "by_charge": {"+2": {"r²SCAN at the core": "leaves holes in a band", "r²SCAN in the perfect crystal": "leaves holes in a band"}, "0": {"r²SCAN at the core": "4 Ga at 2.71–2.80 Å, 0.0 μB", "r²SCAN in the perfect crystal": "4 Ga at 2.64 Å, 0.0 μB", "binding_eV": {"r²SCAN": 0.74, "HSE06": 0.73}}, "−2": {"r²SCAN at the core": "leaves electrons in a band", "r²SCAN in the perfect crystal": "leaves electrons in a band"}}, "charge_levels": {"about": "Transitions between the charges that count, in eV above the perfect crystal's valence edge, so with no shallow, hydrogen-like ones. HSE06 has only the charges that r²SCAN makes stable in or near its gap, at the core or in the crystal. The core's are given only within the window in which the clean core stays neutral, as judged by the clean array's bands and by opening a bond to trap two carriers.", "r²SCAN": {"crystal's_gap": 0.96, "in_the_perfect_crystal": "none found", "window": [0.09, 0.85], "at_the_core": "none found", "binding_eV_with_the_Fermi_level_at_the_window's_ends": [0.74, 0.74]}, "HSE06": {"crystal's_gap": 1.36, "in_the_perfect_crystal": "none found", "window": [0.1, 1.22], "at_the_core": "none found", "binding_eV_with_the_Fermi_level_at_the_window's_ends": [0.73, 0.73]}}, "by_place": {"about": "r²SCAN's binding at each unlike place that it relaxed, with the charge 0 there and in the perfect crystal.", "columns": ["x from the core's middle (Å)", "y", "the clean site's volume (% over the crystal's)", "nearest atoms", "binding (eV)"], "rows": [[5.2, 1.1, 14.7, "4 Ga at 2.71–2.80 Å", 0.74], [5.3, 1.0, 12.3, "4 Ga at 2.70–2.78 Å", 0.62], [-1.0, -0.4, -3.0, "5 Ga at 2.66–2.86 Å", 0.3], [-0.9, -0.4, -7.1, "5 Ga at 2.66–2.87 Å", 0.28], [14.7, -5.6, 0.1, "4 Ga at 2.64–2.65 Å", 0.02, "between the dislocations"]]}, "structures_in_r²SCAN": {"about": "Of the main states. Atoms are given in Å from the guest, with z along the line, and at the core y normal to {111}. The crystal's nearest neighbours are 2.45 Å apart. A Löwdin charge depends on its basis, and suits only a comparison of the two places.", "clean_core": {"period_ang": 8.02, "in_8.02_ang_of_line": {"rings_of_3_4_5_or_7_atoms": {"4": 2, "5": 7, "7": 6}, "atoms_without_their_four_usual_neighbours": {"As bonded to 5 Ga": 2, "Ga bonded to 3 As and 1 Ga": 6}}, "shortest_and_longest_bonds_ang": {"Ga–As": [2.38, 2.72], "Ga–Ga": [2.4, 2.47]}, "least_and_greatest_bond_angle_deg": [75, 157]}, "at_the_core": {"ang_from_the_core's_middle": 5.3, "side": "away from the extra half-plane (stretched)", "clean_site's_Voronoi_volume_percent_over_the_crystal's": 14.7, "clean_site's_neighbours": {"Ga": 4}, "electron's_potential_energy_at_the_clean_site_over_the_far_atoms'_eV": -0.18, "nearest_atoms": "4 Ga at 2.71–2.80 Å", "ang_off_its_site": 0.08, "host_atoms_that_moved_over_0.3_bonds": 0, "Lowdin_charge_e": 0.17, "moment_added_to_the_cell_muB": 0.0, "atoms": ["Bi 0.00 0.00 0.00", "Ga 1.43 0.92 -2.12", "Ga 1.43 0.92 2.12", "Ga -2.32 1.46 -0.01", "Ga 0.03 -2.80 0.01", "As 0.12 0.03 4.05", "As 0.12 0.03 -4.05", "As -3.53 0.88 2.03", "As -3.53 0.88 -2.05", "As 1.29 -3.43 -2.01", "As 1.29 -3.43 2.03", "As 3.74 0.00 -2.02", "As 3.74 0.00 2.04", "As 1.63 3.44 2.01", "As 1.63 3.43 -2.04", "As -1.88 3.90 -0.02", "Ga 0.53 4.37 -0.02"]}, "in_the_perfect_crystal": {"nearest_atoms": "4 Ga at 2.64 Å", "ang_off_its_site": 0.0, "host_atoms_that_moved_over_0.3_bonds": 0, "Lowdin_charge_e": 0.2, "moment_added_to_the_cell_muB": 0.0, "relaxation_volume_from_the_cell's_pressure_ang3": 15.7, "atoms": ["Bi 0.00 0.00 0.00", "Ga -1.25 0.88 2.15", "Ga -1.25 0.88 -2.15", "Ga 0.00 -2.64 0.00", "Ga 2.49 0.88 0.00", "As 0.00 0.00 4.05", "As 0.00 0.00 -4.05", "As 3.52 0.00 2.03", "As 1.17 -3.32 2.03", "As 3.52 0.00 -2.03", "As 1.17 -3.32 -2.03", "As 2.35 3.32 0.00", "As -2.35 -3.32 0.00", "As -3.52 0.00 -2.03", "As -1.18 3.32 -2.03", "As -1.18 3.32 2.03", "As -3.52 0.00 2.03"]}}, "run_times": ["r²SCAN relaxation of the host alone in the dipole's cell, with a search for lower electronic states, in our DFT code (616 atoms): 56 s on one H200.", "a search of a defect's sites and shapes, with the learned potential PET-MAD, 2 runs (576 to 616 atoms): 138 to 198 s each on 16 vCPUs (AMD EPYC, Intel Xeon).", "r²SCAN relaxation of the defect in the dipole's cell, with a search for lower electronic states, in our DFT code, 13 runs (616 atoms): 54 to 136 s each on one H100.", "relaxations with a learned potential, and not DFT, 6 runs (576 to 616 atoms): 4 to 8 s each on one shared H100.", "HSE06 single point of the defect in the dipole's cell, with a search for lower electronic states, in our DFT code (616 atoms): 117 s on one H100.", "HSE06 single point of the host alone in the dipole's cell, with a search for lower electronic states, in our DFT code (616 atoms): 108 s on one H200.", "r²SCAN relaxation of carriers that the clean core traps, in the dipole's cell, with a search for lower electronic states, in our DFT code, 2 runs (616 atoms): 59 to 102 s each on one H200.", "HSE06 single point of carriers that the clean core traps, in the dipole's cell, with a search for lower electronic states, in our DFT code (616 atoms): 102 s on one H200.", "dielectric-dependent r²SCAN hybrid single point of the defect in the dipole's cell, with a search for lower electronic states, in our DFT code (616 atoms): 152 s on one H100.", "dielectric-dependent r²SCAN hybrid single point of the host alone in the dipole's cell, with a search for lower electronic states, in our DFT code (616 atoms): 134 s on one H200.", "r²SCAN relaxation of the host alone in the perfect supercell, with a search for lower electronic states, in our DFT code (576 atoms): 41 s on one H100.", "r²SCAN relaxation of the defect in the perfect supercell, with a search for lower electronic states, in our DFT code, 3 runs (576 atoms): 45 to 57 s each on one H200.", "HSE06 single point of the defect in the perfect supercell, with a search for lower electronic states, in our DFT code (576 atoms): 88 s on one H200.", "HSE06 single point of the host alone in the perfect supercell, with a search for lower electronic states, in our DFT code (576 atoms): 87 s on one H200.", "dielectric-dependent r²SCAN hybrid single point of the defect in the perfect supercell, with a search for lower electronic states, in our DFT code (576 atoms): 126 s on one H100.", "dielectric-dependent r²SCAN hybrid single point of the host alone in the perfect supercell, with a search for lower electronic states, in our DFT code (576 atoms): 114 s on one H200."]}